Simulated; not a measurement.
{"material": "amorphous C₃₆Si₂₉H₂₆N₉ at 1.934 g/cm³", "family": "covalent amorphous films", "design": {"base": "C", "second": "Si", "second_percent": 29, "third": "N", "third_percent": 9, "fourth": "H", "fourth_percent": 26, "packing": 77}, "nominal_atomic_percent": {"C": 36.0, "H": 26.0, "N": 9.0, "Si": 29.0}, "method": "One cell of this glass, which learned potentials quenched from the melt and DFT then relaxed. One cell's values scatter about the glass's. Springs hindered gas molecules from forming while it was hot, and where there is Si they also hinder any O from bonding to C or H. The density is an input. So fast a quench leaves far more dangling bonds than a real film has, and the composition may really crystallise or unmix. VASP then calculated the cells in r²SCAN+rVV10 at one k-point, without spin. A cell counts as relaxed if no force is over 0.15 eV/Å. A learned potential proposes how the ions follow a strain or a field, and directions in which it slides are pinned. That can leave one cell's modulus a fifth too high. The moduli are Voigt's averages, an upper bound. Neighbours are counted within 0.4 Å of the sum of their covalent radii but not across four-membered rings, and their means are over the atoms other than hydrogen. The mean bond length averages each kind of bond's median, and leaves out bonds to hydrogen. The formation energy is from the elements' crystals and molecules, whose runs had their own cutoff and k-meshes, with no correction. The electrons' responses are plain r²SCAN's. The spectrum is of independent electrons on a finer mesh, with the empty bands raised by HSE06's shift. The index is at 633 nm, from ε∞ in a finite field, with that spectrum's dispersion. A defect's absorption can pull a cell's index below √ε∞.", "check_against_measurements": {"summary": "Against measurements on deposited films, at their measured densities, this method's mean error, and its root-mean-square error in a change, were: Young's modulus 15% high and 31% (9 cases, and 4 with no value); index 31% high and 76% (10 cases, and 7 with no value); dielectric constant κ 4% low and 23% (13 cases, and 1 with no value). Over amorphous materials of all sorts, they were 1% high and 2% for 50 bond lengths, and 1% high and 13% for 53 coordination numbers. The index did no better than predicting no change. No formation energy or thermal conductivity was compared.", "properties": {"Young's modulus": {"bar": "missed, with an error in a change of 31%, against a bar of 22% and 143% for predicting no change", "least_change_taken_as_resolved": "37%"}, "dielectric constant κ": {"bar": "missed, with an error in a change of 23%, against a bar of 15% and 40% for predicting no change", "least_change_taken_as_resolved": "27%"}, "mean bond length": {"bar": "missed, with an error in a change of 2.7% among films, against a bar of 2% and 22% for predicting no change", "least_change_taken_as_resolved": "4%"}, "mean coordination number": {"bar": "missed, with an error in a change of 13% (15% among films), against a bar of 10% and 69% for predicting no change", "least_change_taken_as_resolved": "17%"}}, "failed": {"refractive index": "an error in a change of 76%, against a bar of 3.5% and 18% for predicting no change"}}, "atoms_in_the_cell": {"C": 43, "H": 31, "N": 11, "Si": 35}, "density_g_per_cm3": 1.934, "youngs_modulus_gpa": 106.813, "mean_coordination": 3.697, "mean_bond_length_angstrom": 1.838, "formation_energy_ev_per_atom": -0.004, "pressure_gpa": -2.499, "static_dielectric_constant": 6.316, "refractive_index": 2.232, "bulk_modulus_gpa": 62.69, "shear_modulus_gpa": 43.919, "electronic_dielectric_constant": 4.363, "hse06_gap_between_levels_at_gamma_ev": 2.039, "failures": [], "structure_from_the_learned_potential": {"cubic_cell_side_angstrom": 11.31, "positions_angstrom": {"C": [[4.224, 2.57, 11.186], [1.994, 5.845, 0.675], [4.957, 8.48, 0.739], [9.774, 1.385, 0.471], [2.249, 9.259, 2.75], [3.361, 5.507, 7.041], [8.331, 0.925, 9.021], [11.156, 8.712, 1.487], [7.078, 4.165, 6.22], [7.979, 3.36, 6.797], [11.243, 10.32, 1.227], [8.443, 10.093, 10.897], [8.223, 9.289, 8.197], [8.472, 0.618, 5.228], [0.881, 0.388, 3.861], [5.385, 10.94, 9.893], [7.698, 0.301, 6.491], [10.722, 9.162, 9.839], [6.166, 9.031, 1.529], [2.64, 0.434, 0.887], [7.062, 8.975, 7.601], [3.005, 1.122, 8.84], [10.808, 2.255, 6.662], [1.082, 6.833, 4.25], [8.56, 10.733, 2.433], [4.587, 10.633, 6.941], [8.198, 7.076, 10.311], [3.348, 6.885, 6.333], [2.381, 9.612, 10.188], [4.065, 11.16, 0.927], [10.817, 10.649, 7.145], [9.261, 6.174, 10.93], [11.064, 3.912, 10.545], [6.794, 9.494, 4.664], [0.305, 0.784, 9.881], [2.111, 9.07, 8.732], [1.681, 7.491, 8.665], [2.136, 0.7, 7.619], [1.29, 2.934, 1.149], [10.963, 1.356, 3.435], [3.966, 2.47, 2.841], [0.57, 7.506, 7.472], [2.645, 6.7, 1.257]], "H": [[7.39, 7.294, 11.011], [7.355, 5.096, 5.727], [4.795, 3.481, 0.077], [5.197, 2.491, 7.39], [4.082, 3.541, 3.033], [7.734, 6.62, 9.431], [7.462, 8.678, 5.002], [0.427, 2.682, 6.249], [2.025, 6.463, 3.814], [10.157, 8.314, 1.293], [2.757, 9.56, 3.675], [4.976, 2.075, 2.701], [5.168, 7.526, 0.248], [2.458, 1.258, 6.73], [10.201, 6.702, 11.098], [4.38, 10.871, 1.932], [1.112, 7.366, 9.605], [2.327, 3.855, 4.17], [1.692, 1.012, 4.257], [4.078, 7.848, 4.296], [6.01, 3.95, 6.197], [6.488, 8.103, 7.93], [7.326, 3.863, 9.971], [3.563, 1.994, 3.738], [4.366, 5.316, 7.432], [3.149, 4.706, 6.323], [9.677, 4.613, 2.75], [3.907, 7.592, 6.955], [3.94, 6.74, 5.432], [10.221, 8.625, 4.767], [8.959, 5.802, 0.602]], "N": [[2.469, 4.265, 9.676], [1.323, 3.787, 4.156], [4.539, 7.843, 3.398], [6.927, 1.213, 0.022], [10.605, 4.447, 3.096], [1.893, 9.476, 5.853], [9.867, 4.964, 8.251], [8.251, 3.592, 10.278], [10.689, 5.074, 5.942], [10.92, 9.214, 4.329], [5.699, 1.913, 8.06]], "Si": [[8.956, 10.929, 7.686], [3.534, 8.106, 1.982], [2.835, 10.165, 7.193], [7.21, 11.2, 10.106], [9.996, 1.489, 5.073], [2.022, 0.209, 10.328], [7.687, 9.886, 1.19], [1.516, 10.86, 2.148], [0.628, 8.348, 3.175], [2.087, 5.488, 8.414], [11.263, 2.259, 11.136], [1.66, 7.693, 5.915], [0.388, 3.113, 2.835], [9.78, 3.865, 6.898], [10.284, 10.979, 10.834], [0.202, 5.122, 4.428], [7.959, 10.787, 4.023], [1.309, 4.365, 11.181], [0.282, 0.883, 7.917], [0.686, 9.079, 11.14], [0.438, 10.344, 5.323], [5.903, 8.804, 3.236], [11.245, 5.748, 7.498], [0.211, 9.203, 8.181], [7.387, 1.751, 7.625], [4.752, 0.442, 8.363], [2.947, 2.192, 1.279], [8.37, 1.95, 10.731], [3.264, 2.773, 9.659], [9.608, 4.645, 9.948], [5.237, 0.989, 11.252], [9.974, 0.447, 2.023], [8.93, 8.7, 9.805], [4.237, 9.817, 10.943], [6.267, 10.219, 6.404]]}}, "structure_relaxed_by_dft": {"cubic_cell_side_angstrom": 11.31, "positions_angstrom": {"C": [[4.22, 2.557, 11.177], [1.978, 5.861, 0.692], [4.958, 8.449, 0.736], [9.785, 1.392, 0.454], [2.24, 9.253, 2.744], [3.326, 5.486, 7.043], [8.344, 0.914, 9.024], [11.135, 8.729, 1.484], [7.096, 4.151, 6.207], [7.986, 3.354, 6.82], [11.228, 10.322, 1.237], [8.438, 10.082, 10.89], [8.252, 9.268, 8.162], [8.473, 0.662, 5.224], [0.889, 0.383, 3.866], [5.38, 10.933, 9.911], [7.707, 0.311, 6.477], [10.698, 9.184, 9.822], [6.164, 9.012, 1.539], [2.639, 0.434, 0.887], [7.077, 8.96, 7.56], [3.002, 1.138, 8.846], [10.833, 2.275, 6.67], [1.08, 6.836, 4.261], [8.546, 10.748, 2.41], [4.589, 10.654, 6.934], [8.171, 7.071, 10.302], [3.361, 6.872, 6.343], [2.379, 9.623, 10.182], [4.069, 11.14, 0.948], [10.824, 10.651, 7.118], [9.243, 6.184, 10.937], [11.052, 3.938, 10.566], [6.795, 9.532, 4.661], [0.294, 0.778, 9.859], [2.104, 9.097, 8.725], [1.683, 7.488, 8.673], [2.143, 0.707, 7.607], [1.298, 2.943, 1.136], [10.984, 1.354, 3.424], [3.97, 2.489, 2.832], [0.578, 7.511, 7.481], [2.65, 6.671, 1.317]], "H": [[7.357, 7.303, 10.999], [7.393, 5.067, 5.691], [4.824, 3.45, 0.072], [5.214, 2.466, 7.377], [4.087, 3.567, 2.994], [7.705, 6.596, 9.426], [7.47, 8.725, 5.011], [0.461, 2.715, 6.286], [2.021, 6.468, 3.816], [10.129, 8.328, 1.311], [2.733, 9.56, 3.678], [4.977, 2.072, 2.715], [5.161, 7.483, 0.253], [2.467, 1.268, 6.715], [10.186, 6.717, 11.114], [4.362, 10.851, 1.961], [1.106, 7.397, 9.625], [2.315, 3.767, 4.289], [1.703, 1.002, 4.279], [4.064, 7.858, 4.322], [6.025, 3.942, 6.164], [6.524, 8.059, 7.867], [7.347, 3.861, 9.895], [3.536, 2.043, 3.733], [4.327, 5.262, 7.439], [3.092, 4.689, 6.323], [9.678, 4.609, 2.736], [3.911, 7.569, 6.989], [3.976, 6.732, 5.452], [10.282, 8.555, 4.84], [8.939, 5.792, 0.606]], "N": [[2.476, 4.287, 9.68], [1.325, 3.813, 4.12], [4.534, 7.839, 3.426], [6.929, 1.235, 11.306], [10.596, 4.426, 3.109], [1.896, 9.481, 5.858], [9.841, 5.013, 8.242], [8.267, 3.595, 10.233], [10.69, 5.081, 5.942], [10.897, 9.2, 4.348], [5.708, 1.922, 8.088]], "Si": [[8.967, 10.914, 7.684], [3.533, 8.099, 2.004], [2.843, 10.182, 7.194], [7.208, 11.205, 10.109], [10.032, 1.5, 5.077], [2.012, 0.208, 10.334], [7.69, 9.863, 1.178], [1.511, 10.854, 2.145], [0.613, 8.344, 3.174], [2.059, 5.5, 8.427], [11.268, 2.265, 11.112], [1.679, 7.7, 5.923], [0.396, 3.104, 2.815], [9.783, 3.87, 6.909], [10.266, 10.976, 10.8], [0.202, 5.127, 4.422], [7.99, 10.807, 4.011], [1.295, 4.378, 11.199], [0.288, 0.889, 7.908], [0.662, 9.058, 11.131], [0.424, 10.345, 5.329], [5.912, 8.796, 3.257], [11.214, 5.781, 7.488], [0.218, 9.231, 8.184], [7.394, 1.746, 7.645], [4.751, 0.445, 8.379], [2.961, 2.191, 1.272], [8.38, 1.963, 10.73], [3.285, 2.798, 9.642], [9.61, 4.671, 9.939], [5.244, 0.978, 11.273], [9.987, 0.44, 1.998], [8.913, 8.688, 9.778], [4.225, 9.797, 10.941], [6.277, 10.227, 6.409]]}}, "run_times": ["melt and quenches on learned NEPs in LAMMPS, and an anneal on PET-MAD-S 1.6, 6 runs (120 to 125 atoms): 3,847 to 4,624 s each on 4 vCPUs (Intel Xeon).", "r²SCAN+rVV10 relaxation in VASP, 6 runs (120 to 125 atoms): 338 to 1,102 s each on 16 vCPUs (AMD EPYC, Intel Xeon).", "r²SCAN response to a field in VASP, 2 runs (120 to 121 atoms): 1,361 to 1,588 s each on 16 vCPUs (AMD EPYC).", "r²SCAN response to a field in VASP (again, by damped steps, as the Born charges had missed their sum rule), 2 runs (120 to 121 atoms): 1,762 to 10,618 s each on 16 vCPUs (AMD EPYC, Intel Xeon).", "r²SCAN+rVV10 force constants in VASP, 2 runs (120 to 121 atoms): 735 to 749 s each on 16 vCPUs (AMD EPYC, Intel Xeon).", "r²SCAN+rVV10 elastic constants in VASP, 6 runs (120 to 125 atoms): 908 to 1,532 s each on 16 vCPUs (AMD EPYC, Intel Xeon).", "HSE06 levels in VASP, 4 runs (120 to 125 atoms): 110 to 1,088 s each on 16 vCPUs (AMD EPYC, Intel Xeon).", "r²SCAN optical spectrum in VASP, 4 runs (120 to 125 atoms): 469 to 959 s each on 16 vCPUs (AMD EPYC).", "r²SCAN response to a field in VASP, with no result, 2 runs: 86 to 92 s each on 16 vCPUs (AMD EPYC)."]}